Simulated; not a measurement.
{"formula": "InAlTe3", "space_group": "Cc", "property": "lattice thermal conductivity", "of": {"temperature_K": 300}, "method": {"name": "the phonons' Boltzmann equation with three-phonon, four-phonon and isotope scattering, and wave-like tunnelling between branches, on forces from r²SCAN+rVV10", "program": "The DFT code, phono3py 4.13 and FourPhonon 1.3, with our own scripts for the force constants", "known_error": "In our test of r²SCAN near 300 K on 44 crystals that are bonded in three dimensions, it lay typically 13% above single crystals' measured values and 50% above polycrystals', and one in ten was off by a factor of 2."}, "notes": ["In and Al are ordered here on sites with like surroundings, over which a real sample may mix them at random. The conductivity is the ordered model's. Scattering by disorder is left out, so the disordered alloy's may be several times lower, above all where it mixes unlike masses.", "The conductivity is a mean over directions, for the perfect lattice as it is at 0 K, whether or not that survives to this temperature.", "The force constants were fitted to the forces in 142 randomly displaced supercells, with Born charges found by perturbation theory with r²SCAN.", "The strongest bonds set the cubic forces' share, which says little of a loosely held atom.", "The carriers' medians are weighted by the heat that each mode carries, and that of the free path needn't be the product of the other two. These medians follow whichever modes still carry the heat, so more scattering can raise them.", "Branches are counted from the lowest at each wavevector.", "The phonons' mesh has 990 wavevectors, and a listed mode's share of the heat is that of all its equivalent wavevectors together. The modes nearest Γ also stand for the longer waves that the mesh misses, so their shares, and those of the lowest frequencies, depend on the mesh.", "Tunnelling between branches is in the conductivity, and is left out of the shares of the heat and of the medians.", "The grains' walls are taken to scatter every phonon. The values by axis within one grain include tunnelling.", "An element's sites are numbered in the order in which the structure lists them.", "Wavevectors q are in the reciprocal axes of the conventional cell.", "The values leave out spin–orbit coupling.", "The remaining notes are on the crystal's structure and ground state.", "The gap in r²SCAN+rVV10 is typically 20 to 30% too narrow, by our tests.", "With spin–orbit coupling a gap in r²SCAN+rVV10 is usually too narrow, so it needn't be nearer the real one than the gap without."], "structure": {"cell": {"a": 7.405, "b": 13.027, "c": 7.349, "beta": 106.73}, "sites": [["In", "4a", 0, 0.2481, 0], ["Al", "4a", 0.0296, 0.4167, 0.5079], ["Te", "4a", 0.3629, 0.0712, 0.6335], ["Te", "4a", 0.3873, 0.4259, 0.6466], ["Te", "4a", 0.4001, 0.2603, 0.0996]], "relaxed_in": "r²SCAN+rVV10", "starting_structure": "a calculated one, made by putting other elements into a structure from the Materials Project or the Crystallography Open Database and relaxing it with the learned potential PET-OMat"}, "values": {"conductivity_W_per_m_K": 2.4, "conductivity_by_axis_W_per_m_K": {"a": 2.6, "b": 1.8, "c": 2.8}, "principal_conductivities_W_per_m_K": [1.8, 2.3, 2.9], "isotopically_pure_conductivity_W_per_m_K": 2.4, "conductivity_in_100_nm_grains_W_per_m_K": 1.4, "conductivity_by_axis_within_one_100_nm_grain_W_per_m_K": {"a": 1.5, "b": 1.1, "c": 1.8}, "frequency_below_which_heat_is_carried_in_100_nm_grains_cm-1": {"50%": 31, "90%": 66}, "percent_of_heat_by_the_lowest_three_branches_in_100_nm_grains": 74, "lattice_thermal_diffusivity_mm2_per_s": 2.0, "isochoric_heat_capacity_MJ_per_m3_K": 1.16, "heat_carriers": {"median_free_path_nm": 62, "median_speed_km_per_s": 1.6, "median_lifetime_ps": 37, "percent_of_heat_capacity_that_carries_half_the_heat": 1.1}, "frequency_below_which_heat_is_carried_cm-1": {"50%": 26, "90%": 53}, "percent_of_heat_by_frequency_cm-1": {"0 to 10": 5, "10 to 20": 25, "20 to 30": 29, "30 to 40": 23, "40 to 50": 6, "50 to 60": 3, "60 to 70": 3, "70 to 80": 1, "over 80": 4}, "percent_of_heat_by_branch": {"1": 33, "2": 28, "3": 22, "4": 2, "5": 2, "6": 2, "7 to 30": 11}, "modes_that_carry_the_most_heat": [{"branch": 1, "at": "q = (0, 1/5, 1/11)", "equivalent_wavevectors": 4, "frequency_cm-1": 11, "speed_km_per_s": 2.1, "lifetime_ps": 150, "percent_of_heat": 2.2}, {"branch": 1, "at": "q = (1/9, 0, 0)", "equivalent_wavevectors": 2, "frequency_cm-1": 8, "speed_km_per_s": 1.6, "lifetime_ps": 310, "percent_of_heat": 1.6}, {"branch": 3, "at": "q = (1/9, 1/5, 0)", "equivalent_wavevectors": 4, "frequency_cm-1": 22, "speed_km_per_s": 2.9, "lifetime_ps": 56, "percent_of_heat": 1.6}, {"branch": 2, "at": "q = (0, 1/5, 1/11)", "equivalent_wavevectors": 4, "frequency_cm-1": 13, "speed_km_per_s": 2.0, "lifetime_ps": 110, "percent_of_heat": 1.5}, {"branch": 3, "at": "q = (1/9, 0, 0)", "equivalent_wavevectors": 2, "frequency_cm-1": 17, "speed_km_per_s": 3.2, "lifetime_ps": 68, "percent_of_heat": 1.4}, {"branch": 3, "at": "q = (0, 1/5, 1/11)", "equivalent_wavevectors": 4, "frequency_cm-1": 20, "speed_km_per_s": 3.0, "lifetime_ps": 46, "percent_of_heat": 1.4}, {"branch": 1, "at": "q = (0, 0, 1/11)", "equivalent_wavevectors": 2, "frequency_cm-1": 6, "speed_km_per_s": 1.6, "lifetime_ps": 330, "percent_of_heat": 1.3}, {"branch": 3, "at": "q = (0, 0, 1/11)", "equivalent_wavevectors": 2, "frequency_cm-1": 15, "speed_km_per_s": 3.5, "lifetime_ps": 66, "percent_of_heat": 1.3}], "heat_capacity_weighted_anharmonic_linewidth_percent_of_frequency": 1.1, "cubic_forces_at_classical_thermal_displacements_percent_of_harmonic": 19, "four_phonon_percent_of_heat_carrying_phonons_scattering": 11, "tunnelling_percent_of_conductivity": 2}, "ground_state": {"method": "r²SCAN+rVV10", "program": "dft", "energy_above_hull_meV_per_atom": 0, "magnetic_order": "none"}, "notes_on_the_results": {"notes": ["The direction of the lowest principal value lies along b.", "The conductivity would be 15% higher without four-phonon scattering, and unchanged in the relaxation-time approximation.", "Our own correction for the longest sound waves, which phono3py's mesh samples poorly, gives 11% of the conductivity.", "By the fitted force constants, the lowest optical mode at Γ is 38 cm⁻¹, moving the atoms mostly along a, with 69% of its kinetic energy on Te (32% on Te2 and 19% on Te3) and 28% on In; and the lowest mode of the waves that double the cell, at q = (0, 0, 1/2), is 27 cm⁻¹, moving the atoms mostly along a, with 72% of its kinetic energy on Te (26% on Te2 and 25% on Te1) and 23% on In. Under 40 cm⁻¹ the fit can be off by tens of cm⁻¹, and can hide a weak instability. A mode can be low because its atoms are heavy, so these shares needn't show which atom is held most loosely.", "A separate calculation of its harmonic spectrum, by frozen waves, found no imaginary mode at its own wavevectors."]}, "run_times": {"this_property": ["Drawing of randomly displaced supercells: 2 s on 4 vCPUs (AMD EPYC).", "r²SCAN+rVV10 single point, 146 runs: from 8 s (30 atoms, 6 k-points) to 31 s (50 atoms, 12 k-points) on 16 vCPUs (AMD EPYC), summing to 35 min.", "r²SCAN DFPT permittivity and Born charges with their ground state (10 atoms, 45 k-points, 5×5×5 k-mesh for the density and further k-points of its own for the field's response): 5.2 min on 4 vCPUs (Intel Xeon 6975P-C).", "phono3py and FourPhonon, phonon Boltzmann transport with three-phonon scattering and randomly sampled four-phonon processes, after a fit of force constants to given forces (10 atoms, 990 three-phonon q-points): 8.8 min on 16 vCPUs (AMD EPYC).", "Together these used 12 vCPU-hours."]}}